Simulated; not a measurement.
{"formula": "K2Co2PdSe4", "space_group": "Fmmm", "property": "Bader charges", "method": {"name": "r²SCAN, with Bader's analysis of the density", "program": "our DFT code", "known_error": "In our tests on over 100 crystals, our DFT code's and VASP's mean charges of an element differed by 0.01 e in the median, and by about 0.3 e at most, in perchlorates, where our DFT code's match a calculation with all the electrons."}, "notes": ["A Bader charge is not an oxidation state: in a salt it's usually smaller, and in an alloy it also counts how the atoms share the space.", "Our own script averages the atoms' charges, and gives any maximum of the density on a bond between two like atoms of a non-metal or metalloid to those atoms.", "The remaining notes are on the crystal's structure and ground state.", "r²SCAN's large moments can open a gap in a chalcogenide or pnictide of Fe, Co or Ni that is really a metal, as FeSe is, though a real gap may also be over twice as wide.", "r²SCAN can choose the wrong magnetic order, or give one to a crystal that really has none."], "caution": "The crystal's structure or ground state is in some doubt; see the notes after the results.", "values": {"mean_charges_e": {"K": 0.82, "Co": 0.49, "Pd": -0.02, "Se": -0.65}, "mean_basin_volumes_Å3": {"K": 22.4, "Co": 15.1, "Pd": 21.4, "Se": 30.6}}, "structure": {"cell": {"a": 6.084, "b": 10.632, "c": 13.532}, "sites": [["K", "8i", 0, 0, 0.347], ["Co", "8e", 0.25, 0.25, 0], ["Pd", "4a", 0, 0, 0], ["Se", "16m", 0, 0.1747, 0.1195]], "relaxed_in": "r²SCAN", "starting_structure": "a calculated one, made by putting other elements into a structure from the Materials Project or the Crystallography Open Database and relaxing it with the learned potential PET-OMat"}, "ground_state": {"method": "r²SCAN", "program": "our DFT code", "energy_above_hull_meV_per_atom": 66, "magnetic_order": "antiferromagnetic"}, "notes_on_the_results": {"notes": ["The remaining notes are on the crystal's structure and ground state.", "Against the structure on which the magnetic orders were first compared, the lowest one's relaxation strains the crystal by up to 2.6%."]}, "run_times": {"this_property": ["Our DFT code, r²SCAN single point with Bader charges (9 atoms, 192 k-points, spin-polarised): 42 s on 16 vCPUs (Intel Xeon)."]}}